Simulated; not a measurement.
{"formula": "Nb3NiAl3Si2", "space_group": "P-62m", "property": "electric field gradients and quadrupole couplings", "method": {"name": "r²SCAN", "program": "our DFT code", "known_error": "In our tests on 74 crystals, 83 quadrupole couplings of various elements lay typically 10% from the measured ones, and within 25% four times in five, though small ones can be far off."}, "notes": ["The gradients are for atoms at rest. Vzz is the tensor's principal value of largest size. A coupling is the size of eQVzz/h, for the isotope's tabulated quadrupole moment Q (Stone, IAEA, INDC(NDS)-0833, 2021).", "The gradient at Ni is less sure than the known error says. In our repeats of gradients over 0.3 × 10²¹ V/m² that passed our other checks, our DFT code's and VASP's sizes differed by over a quarter at 17 of 48 sites of Ni and 12 of 44 of Ir, against 4% of all others."], "caution": "Some of these results are doubtful; see the notes after them.", "values": {"sites": {"Nb": {"Vzz_1e21_V_per_m2": 0.99, "asymmetry": 0.3, "isotope": "93Nb", "quadrupole_coupling_size_MHz": 7.69, "highest_NQR_line_MHz": 1.27}, "Ni": {"Vzz_1e21_V_per_m2": 0.54, "asymmetry": 0.0, "isotope": "61Ni", "quadrupole_coupling_size_MHz": 2.1, "highest_NQR_line_MHz": 1.05}, "Al": {"Vzz_1e21_V_per_m2": -1.01, "asymmetry": 0.01, "Vzz_axis": "along c", "isotope": "27Al", "quadrupole_coupling_size_MHz": 3.59, "highest_NQR_line_MHz": 1.08}, "Si": {"Vzz_1e21_V_per_m2": -1.39, "asymmetry": 0.0}}}, "structure": {"cell": {"a": 6.582, "c": 3.507}, "sites": [["Nb", "3f", 0.4057, 0, 0], ["Ni", "1a", 0, 0, 0], ["Al", "3g", 0.752, 0, 0.5], ["Si", "2d", "1/3", "2/3", 0.5]], "relaxed_in": "r²SCAN", "starting_structure": "a calculated one from the Alexandria database"}, "ground_state": {"method": "r²SCAN", "program": "our DFT code", "energy_above_hull_meV_per_atom": 61, "magnetic_order": "none"}, "notes_on_the_results": {"notes": ["By Löwdin's projections, Al's p orbital along the axis of Vzz holds 0.85 electrons, and the two across it 0.73 each on average. These counts move charge from anions to cations, so they compare only between sites with like neighbours, and to about 0.03 electron. In our tests an imbalance of under 0.2 electron followed the gradient poorly.", "At Nb, Ni and Si, a coarser mesh of k-points may change the gradient by up to a quarter, or by 0.04 × 10²¹ V/m² where it is small."]}, "run_times": {"this_property": ["Our DFT code, r²SCAN single point with electric field gradients (9 atoms, 3,887 k-points): 19 s on 16 vCPUs (AMD EPYC).", "Our DFT code, r²SCAN single point with electric field gradients (9 atoms, 1,800 k-points): 34 s on 4 vCPUs (AMD EPYC).", "Our DFT code, r²SCAN single point (9 atoms, 896 k-points): 25 s on 4 vCPUs (AMD EPYC).", "Together these used 9.0 vCPU-minutes."]}}